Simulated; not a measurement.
{"formula": "Bi2MnRhO8", "space_group": "Cmmm", "property": "relaxed structure and formation energy", "method": {"name": "r²SCAN", "program": "dft", "known_error": "On oxides and halides in our tests, it missed measured formation enthalpies by 0.07 eV per atom and volumes by 1% on average. Its competing phases and elements may have used any of our builds. Put on one zero, their energies agreed within 0.13 meV per atom in nine of ten, but about one magnetic run in fifty ended in another state."}, "notes": ["A learned potential took the relaxation's first steps, and DFT finished it. No distortion of lower symmetry was looked for, except any that an order of spins or orbitals brings, so the crystal may be unstable against one.", "The values with spin–orbit coupling rest on a further run, with no atom moved and the spins started along c. All the others leave it out. In our tests on four compounds of Pb, formation energies lay 0.12 eV per atom below measured enthalpies on average without the coupling, and 0.03 below with it.", "The hull is built from a list of measured and predicted phases of these elements, in the same method. Most of those were relaxed by a learned potential and then loosely by DFT, which in a few left the potential's cell as it was.", "In our tests the cohesive energies of 22 transition metals missed by 0.4 eV per atom on average, and a compound carries its elements' errors in proportion.", "Without spin–orbit coupling, which lowers free atoms of Tl, Pb, Bi and Po, the cohesive energy is too high.", "The states at the Fermi level are averaged over about 0.1 eV.", "A label such as O1 counts that element's sites, in the structure's order.", "Our list of phases has no other structure of this formula, so none was compared.", "Without a U, r²SCAN can turn an insulating oxide or halide with moments into a metal.", "r²SCAN can give a metal moments that are too large, or that the real one lacks, and can choose the wrong order."], "values": {"formation_energy_eV_per_atom": -1.151, "energy_above_hull_meV_per_atom": 169, "cohesive_energy_eV_per_atom": 4.15, "band_gap_eV": 0.0, "states_at_fermi_level_per_eV_per_atom": 0.21, "unenhanced_sommerfeld_coefficient_mJ_per_K2_per_mol_of_atoms": 0.51, "density_g_per_cm3": 8.04, "volume_Å3_per_atom": 12.11, "magnetic_order": "antiferromagnetic", "kind_of_order_is_decided_in_this_method": true, "net_moment_μB_per_formula_unit": 0.0, "formation_energy_with_spin_orbit_eV_per_atom": -1.072, "band_gap_with_spin_orbit_eV": 0.0, "states_at_fermi_level_with_spin_orbit_per_eV_per_atom": 0.22, "dimensions_of_bonding": 3, "is_polar": false, "nearest_neighbours_Å": {"Mn–O": 1.93, "Rh–O": 1.98, "Bi–O": 2.13}, "neighbours": {"Bi": "6 O (2 at 2.13, 2 at 2.15 and 2 at 2.16 Å) [BiO₆ octahedron, angles 80 to 98°]", "Mn": "6 O (2 at 1.93 and 4 at 1.95 Å) [MnO₆ octahedron, angles 75 to 105°]", "Rh": "6 O (2 at 1.98 and 4 at 2.07 Å) [RhO₆ octahedron, angles 70 to 110°]", "O1": "1 Mn at 1.93 Å and 2 Bi at 2.15 Å", "O2": "1 Rh at 1.98 Å and 2 Bi at 2.13 Å", "O3": "1 Mn at 1.95 Å, 1 Rh at 2.07 Å and 1 Bi at 2.16 Å"}, "shortest_distances_of_other_pairs_Å": {"Bi–Bi": 3.21, "Mn–Rh": 3.24, "Bi–Mn": 3.71, "Bi–Rh": 3.72}, "lowest_mixture_of_other_formulas": [{"formula": "Bi3Mn3O11", "space_group": "Pn-3", "share_of_atoms": 0.472, "formation_energy_eV_per_atom": -1.685, "structure_is_by_analogy": true}, {"formula": "Bi3Rh3O11", "space_group": "Pn-3", "share_of_atoms": 0.472, "formation_energy_eV_per_atom": -1.107, "structure_is_by_analogy": true}, {"formula": "O2", "space_group": "C2/m", "share_of_atoms": 0.056, "formation_energy_eV_per_atom": -0.028, "structure_is_from": "the Materials Project"}], "energy_above_that_mixture_meV_per_atom": 169}, "structure": {"cell": {"a": 6.71, "b": 6.684, "c": 6.482}, "sites": [["Bi", "4k", 0, 0, 0.248], ["Mn", "2b", 0.5, 0, 0], ["Rh", "2c", 0.5, 0, 0.5], ["O", "4g", 0.2128, 0, 0], ["O", "4h", 0.2046, 0, 0.5], ["O", "8n", 0, 0.323, 0.2383]], "relaxed_in": "r²SCAN", "before_relaxation": {"source": "a calculated one from the Alexandria database", "space_group": "Cmmm", "cell": {"a": 6.727, "b": 6.791, "c": 6.813}, "sites": [["Bi", "4k", 0, 0, 0.2497], ["Mn", "2b", 0.5, 0, 0], ["Rh", "2c", 0.5, 0, 0.5], ["O", "4g", 0.2075, 0, 0], ["O", "4h", 0.2089, 0, 0.5], ["O", "8n", 0, 0.3208, 0.2585]]}}, "notes_on_the_results": {"notes": ["Through its 6 O, Bi shares edges with 2 Bi, and corners with 4 Mn and 4 Rh. Through its 6 O, Mn shares edges with 2 Rh, and corners with 8 Bi. Through its 6 O, Rh shares edges with 2 Mn, and corners with 8 Bi.", "The formation energy is relative to rhombohedral Bi, antiferromagnetic δ-Mn (lower in r²SCAN than its usual form), fcc Rh and O₂ molecules."]}, "run_times": {"relaxation_and_ground_state": ["The learned potential PET-OMat, first guess at the structure, which DFT may not use (12 atoms): 9 s on 4 vCPUs (AMD EPYC).", "r²SCAN single point, 12 runs (12 atoms): from 8 s (192 k-points, light settings) to 22 s (256 k-points, spin-polarised, light settings) on 4 vCPUs (AMD EPYC), summing to 3.2 min.", "r²SCAN single point, 15 runs (spin-polarised): from 6 s (24 atoms, 96 k-points, light settings) to 29 s (24 atoms, 320 k-points) on 16 vCPUs (AMD EPYC), summing to 3.2 min.", "r²SCAN relaxation, 4 runs (spin-polarised): from 14 s (12 atoms, 256 k-points, 9 steps) to 48 s (24 atoms, 128 k-points, 11 steps) on 16 vCPUs, summing to 1.9 min.", "r²SCAN single point with band energies (24 atoms, 320 k-points, bands at 158 k-points, spin-polarised): 41 s on 16 vCPUs (AMD EPYC).", "r²SCAN single point with density of states (24 atoms, 90 k-points, 720-point k-mesh for the density of states, spin-polarised): 22 s on 16 vCPUs (AMD EPYC).", "r²SCAN+SOC single point with density of states (24 atoms, 90 k-points, 720-point k-mesh for the density of states): 1.8 min on 16 vCPUs (AMD EPYC).", "Together these used 2.3 vCPU-hours."]}}